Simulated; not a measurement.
{"formula": "Zr3Fe7ZnAl", "space_group": "R3m", "property": "electric field gradients and quadrupole couplings", "method": {"name": "r²SCAN", "program": "dft", "known_error": "In our tests on 74 crystals, none a known magnet or with a U, 83 quadrupole couplings lay typically 10% from the measured ones, but small ones can be far off, and in four salts with nearly degenerate d orbitals Fe's Mössbauer splittings were mostly 1.6 to 3 times too large."}, "notes": ["The gradients are for atoms at rest. Vzz is the tensor's principal value of largest size. A coupling is the size of eQVzz/h, for the isotope's tabulated quadrupole moment Q (Stone, IAEA, INDC(NDS)-0833, 2021). A site's number counts its element's sites in the structure's order.", "The gradients are those of the magnetic state, whose order, uneven filling of the orbitals or slight distortion can give a site a gradient or an asymmetry that the structure's symmetry forbids. Where it makes a site's atoms differ, the largest is given. An NQR line leaves out the hyperfine field of that order, which would split it.", "The remaining notes are on the crystal's structure and ground state.", "r²SCAN puts the magnetic metals Cr, Fe and Co too low in energy beside many of their compounds, so one that has been made can seem unstable, most of all where that element is among its competing phases.", "r²SCAN can give a metal moments that are too large, or that the real one lacks, and can choose the wrong order."], "structure": {"cell": {"a": 4.948, "c": 24.411}, "sites": [["Zr", "3a", 0, 0, 0], ["Zr", "3a", 0, 0, 0.1263], ["Zr", "3a", 0, 0, 0.5066], ["Fe", "3a", 0, 0, 0.3143], ["Fe", "9b", 0.1659, 0.8341, 0.3961], ["Fe", "9b", 0.1674, 0.8326, 0.9004], ["Zn", "3a", 0, 0, 0.815], ["Al", "3a", 0, 0, 0.6285]], "relaxed_in": "r²SCAN", "starting_structure": "a calculated one, made by putting other elements into a structure from the Materials Project or the Crystallography Open Database and relaxing it with the learned potential PET-OMat"}, "values": {"sites": {"Zr1": {"Vzz_1e21_V_per_m2": -1.16, "asymmetry": 0.0, "isotope": "91Zr", "quadrupole_coupling_size_MHz": 4.92, "highest_NQR_line_MHz": 1.48}, "Zr2": {"Vzz_1e21_V_per_m2": -1.46, "asymmetry": 0.0, "isotope": "91Zr", "quadrupole_coupling_size_MHz": 6.21, "highest_NQR_line_MHz": 1.86}, "Zr3": {"Vzz_1e21_V_per_m2": 0.27, "asymmetry": 0.0, "isotope": "91Zr", "quadrupole_coupling_size_MHz": 1.14, "highest_NQR_line_MHz": 0.341}, "Fe1": {"Vzz_1e21_V_per_m2": -6.73, "asymmetry": 0.0}, "Fe2": {"Vzz_1e21_V_per_m2": -5.33, "asymmetry": 0.36}, "Fe3": {"Vzz_1e21_V_per_m2": -5.9, "asymmetry": 0.1}, "Zn": {"Vzz_1e21_V_per_m2": -2.68, "asymmetry": 0.0, "isotope": "67Zn", "quadrupole_coupling_size_MHz": 7.9, "highest_NQR_line_MHz": 2.37}, "Al": {"Vzz_1e21_V_per_m2": 0.04, "asymmetry": 0.0, "Vzz_axis": "along c (towards a neighbouring Zr)", "isotope": "27Al", "quadrupole_coupling_size_MHz": 0.157, "highest_NQR_line_MHz": 0.047}}}, "ground_state": {"method": "r²SCAN", "program": "dft", "energy_above_hull_meV_per_atom": 60, "magnetic_order": "antiferromagnetic"}, "notes_on_the_results": {"notes": ["By Löwdin's projections, Al's p orbital along the axis of Vzz holds 0.89 electrons, and the two across it 0.90 each on average. These counts move charge from anions to cations, so they compare only between sites with like neighbours, and to about 0.03 electron. In our tests an imbalance of under 0.2 electron followed the gradient poorly.", "At Zr1, Zr2, Zr3, Fe1, Fe2, Fe3 and Zn, a coarser mesh of k-points may change the gradient by up to a quarter, or by 0.04 × 10²¹ V/m² where it is small."]}, "run_times": {"this_property": ["r²SCAN single point with electric field gradients, 2 runs (24 atoms, spin-polarised): 2.0 min (256 k-points) and 3.5 min (675 k-points) on 16 vCPUs (AMD EPYC).", "r²SCAN single point (24 atoms, 256 k-points, spin-polarised): 2.8 min on 16 vCPUs (AMD EPYC).", "Together these used 2.2 vCPU-hours."]}}